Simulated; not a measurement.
{"formula": "KCa(CO3)F", "space_group": "P-6m2", "property": "Seebeck coefficient against doping and temperature", "of": {"carriers": "electrons"}, "method": {"name": "Boltzmann equation at a constant relaxation time, on HSE06's bands with spin–orbit coupling, as our own script fitted them to its levels and r²SCAN's", "program": "The DFT code and BoltzTraP2 26.3.1", "known_error": "In our only tests with gaps over 1 eV in r²SCAN, on three oxides and TiCoSb, whose gaps reach 2.2 eV, it fell short of all 14 measured coefficients, typically by a third."}, "notes": ["BoltzTraP2 interpolated the bands from 72 k-points that symmetry leaves distinct, and misses further points near the edges by about 1 meV.", "Each mass is that of one parabolic band with as many electrons and the same conductivity or Seebeck coefficient.", "The values without an axis are for grains of all orientations side by side.", "While one sign of carrier conducts, the coefficient depends on how the relaxation time changes with energy, and not on its length. The second set of values has scattering in proportion to the density of states, which in doped crystals missed measurements by more, nearly always falling short, and sometimes had the wrong sign.", "The highest power factor is sought among the dopings of 10¹⁷ to 10²¹ per cm³ that give the coefficient the carriers' own sign, and leave the Fermi level within 0.5 eV of the gap.", "Doping only moves the Fermi level in the static crystal's bands, which is crude at 10²¹ per cm³. Phonon drag and polarons are left out, and whether the crystal can be so doped or so heated isn't calculated.", "The remaining notes are on the crystal's structure and ground state.", "The gap in r²SCAN is typically 20 to 30% too narrow, by our tests."], "caution": "Some of these results are doubtful; see the notes after them.", "structure": {"cell": {"a": 5.079, "c": 4.457}, "sites": [["K", "1a", 0, 0, 0], ["Ca", "1d", "1/3", "2/3", 0.5], ["C", "1f", "2/3", "1/3", 0.5], ["O", "3k", 0.8127, 0.1873, 0.5], ["F", "1c", "1/3", "2/3", 0]], "relaxed_in": "r²SCAN", "starting_structure": "a measured one from the Crystallography Open Database"}, "values": {"net_doping_per_cm3": [1e+18, 1e+19, 1e+20, 1e+21], "seebeck_coefficient_microvolt_per_K": {"300 K": [-429, -236, -81, null], "600 K": [-519, -323, -143, null], "900 K": [-572, -375, -187, null]}, "seebeck_coefficient_with_scattering_by_density_of_states_microvolt_per_K": {"300 K": [-380, -193, -56, null], "600 K": [-472, -277, -106, null], "900 K": [-524, -327, -145, null]}, "seebeck_coefficient_by_axis_microvolt_per_K": {"a": {"300 K": [-429, -236, -81, null], "600 K": [-518, -322, -142, null], "900 K": [-571, -374, -186, null]}, "c": {"300 K": [-430, -237, -82, null], "600 K": [-520, -323, -144, null], "900 K": [-573, -376, -188, null]}}, "conductivity_over_relaxation_time_1e18_per_ohm_m_s": {"300 K": [0.046, 0.46, 4.5, null], "600 K": [0.045, 0.45, 4.5, null], "900 K": [0.045, 0.45, 4.4, null]}, "conductivity_over_relaxation_time_by_axis_1e18_per_ohm_m_s": {"a": {"300 K": [0.044, 0.43, 4.2, null], "600 K": [0.043, 0.43, 4.2, null], "900 K": [0.042, 0.42, 4.1, null]}, "c": {"300 K": [0.051, 0.51, 5.1, null], "600 K": [0.051, 0.51, 5.0, null], "900 K": [0.05, 0.5, 5.0, null]}}, "fermi_level_above_the_conduction_band_bottom_eV": {"300 K": [-0.06, 0.0, 0.12, null], "600 K": [-0.18, -0.06, 0.11, null], "900 K": [-0.32, -0.14, 0.08, null]}, "conductivity_mass_in_electron_masses": {"300 K": [0.61, 0.61, 0.62, null], "600 K": [0.62, 0.62, 0.63, null], "900 K": [0.63, 0.63, 0.64, null]}, "seebeck_mass_in_electron_masses": {"300 K": [0.61, 0.61, 0.61, null], "600 K": [0.61, 0.61, 0.61, null], "900 K": [0.61, 0.61, 0.62, null]}, "highest_power_factor_over_relaxation_time_1e10_W_per_m_K2_s": {"300 K": 3.3, "600 K": 9.1, "900 K": 16}, "doping_at_that_power_factor_per_cm3": {"300 K": 4e+19, "600 K": 1e+20, "900 K": 2e+20}, "seebeck_coefficient_at_that_power_factor_microvolt_per_K": {"300 K": -129, "600 K": -132, "900 K": -136}, "gap_of_these_bands_eV": 6.17}, "ground_state": {"method": "r²SCAN", "program": "dft", "energy_above_hull_meV_per_atom": 0, "magnetic_order": "none"}, "notes_on_the_results": {"notes": ["The bands are r²SCAN's, corrected by a fit to HSE06's own levels at 59 k-points. Near the edges the fit misses a point that is left out of it by about 1 meV, on average.", "The bands have a gap of 6.17 eV, against a gap of 4.97 eV in r²SCAN with spin–orbit coupling.", "Within 0.3 eV of their bottom, the conduction bands have minima at Γ (one valley).", "A null Seebeck coefficient at one doping is where the Fermi level would lie over 0.5 eV beyond the gap, which wasn't calculated."]}, "run_times": {"this_property": ["r²SCAN+SOC single point with band energies, 2 runs (7 atoms, 5×5×5 k-mesh): 8 s (bands at 54 k-points) and 9 s (bands at 50 k-points) on 16 vCPUs (AMD EPYC).", "r²SCAN+SOC single point with band energies (7 atoms, 5×5×5 k-mesh, bands at 12 k-points): 12 s on 4 vCPUs (AMD EPYC).", "Gaussian-process model of a hybrid's correction to the bands, 3 runs: 1 s each on 4 vCPUs (AMD EPYC), summing to 3 s.", "HSE06+SOC single point with band energies, 2 runs (7 atoms, 80 k-points, light settings): 55 s (bands at 20 k-points) and 60 s (bands at 27 k-points) on 16 vCPUs (AMD EPYC).", "BoltzTraP2, band interpolation and Boltzmann transport (7 atoms, 2 bands, 72 irreducible k-points): 5 s on 4 vCPUs (AMD EPYC).", "BoltzTraP2, band interpolation and search for valleys (7 atoms, 2 bands, 72 irreducible k-points): 3 s on 4 vCPUs (AMD EPYC).", "Together these used 37 vCPU-minutes."]}}